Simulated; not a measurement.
{"formula": "Ti2Ag", "space_group": "I4/mmm", "property": "an error bar on a formation energy", "method": {"name": "BEEF-vdW's ensemble, starting from the crystal as relaxed in r²SCAN", "program": "VASP 6.6.1", "settings": {"compare": "elements"}, "run_in": "BEEF-vdW", "as_run": ["Energies in BEEF-vdW, by VASP. Each spread is one standard deviation over its ensemble of functionals, with the structures and densities held.", "The crystal was relaxed again in BEEF-vdW, without spin, as its ground state had no moments, and its volume grew by 2.9%."], "by_quantity": ["formation energy: BEEF-vdW, with its ensemble's spread"], "in_general": "The crystal, its elements and competing phases are relaxed in BEEF-vdW, which has an ensemble of variants (Wellendorff et al., 2012). All variants are GGAs with the same dispersion, so their spread misses shared errors. Of our 124 nonmagnetic compounds, 65% had a measured enthalpy within one spread. BEEF-vdW's formation enthalpies averaged 0.18 eV per atom too shallow for insulators, 0.12 for carbides, nitrides and borides, and about right for intermetallics. VASP gives the energies, their parts, forces and stresses, and ASE makes the ensemble's members from the parts. Our own scripts step the structures to their minima, take differences between phases, and work out the members' spread and shares."}, "notes": ["Energies in BEEF-vdW, by VASP. Each spread is one standard deviation over its ensemble of functionals, with the structures and densities held.", "It wasn't set against any competing phase."], "structure": {"cell": {"a": 2.936, "c": 11.887}, "sites": [["Ti", "4e", 0, 0, 0.3284], ["Ag", "2a", 0, 0, 0]], "relaxed_in": "r²SCAN", "starting_structure": "a calculated one from the Materials Project"}, "values": {"formation_energy_in_BEEF-vdW_in_eV_per_atom": -0.031, "spread_of_the_formation_energy_over_BEEF-vdW's_ensemble_in_eV_per_atom": 0.074}, "notes_on_the_results": {"notes": ["The crystal was relaxed again in BEEF-vdW, without spin, as its ground state had no moments, and its volume grew by 2.9%.", "Formation energy: −0.031 eV per atom, with a spread of 0.074, from hcp Ti (space group P6_3/mmc) and fcc Ag (space group Fm-3m)."], "on_the_method": {"uncertainty_of_the_calculation": {"formation energy": "0.07 eV per atom"}}}, "run_times": {"this_calculation": ["VASP, BEEF-vdW single point (3 atoms, 100 k-points, light settings): 17 s on 16 vCPUs (AMD EPYC).", "The learned potential PET-OMat, finite-difference Hessian to precondition DFT's relaxation, 2 runs (3 atoms): 12 to 16 s each on 4 vCPUs (Intel Xeon).", "VASP, BEEF-vdW relaxation, 2 runs (3 atoms): 92 s (400 k-points, 6 steps) and 2.3 min (1,944 k-points, 3 steps) on 16 vCPUs (Intel Xeon).", "VASP, BEEF-vdW single point with its error ensemble, 3 runs: from 16 s (1 atom, 18×18×18 k-mesh) to 55 s (3 atoms, 1,944 k-points) on 16 vCPUs, summing to 1.7 min.", "Together these used 95 vCPU-minutes."]}}